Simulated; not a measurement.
{"series": "Core levels after adsorption of water and the alcohols, ROH, on bare Co(0001)", "what_changes": "the group R", "about": "These values are gathered from the members' own records, and the series may have further members that aren't given here. A pair of members is compared in the methods that have both. The methods disagree on it if two put it in opposite orders, each by more than any stated margin, and it's otherwise too close to tell if one is within that margin. Signs are counted likewise. A percentage is null where the mean size is within the margin. Agreement between methods doesn't show that they're right.", "quantities": [{"quantity": "O 1s binding energy from the Fermi level, in eV", "methods_and_checks": ["Plane-wave PAW DFT in VASP 6.6.1, as the difference of total energies with and without a core hole, corrected on a surface for the hole's periodic images. Each functional takes the same structure, which r²SCAN+rVV10 in our DFT code relaxed, mostly from a learned potential's proposal. Each element's binding energies are tied to one measured line, so the functionals' agreement on their size shows little, and it's their changes between members that test them. The runs have a frozen core, and on our test molecules r²SCAN's 2p shifts of Al, Si, P and S were on average 6 to 7% larger than all-electron PySCF's, by up to 0.6 eV, and some metals' were off by as large a share or more. A small shift whose initial- and final-state parts nearly cancel can be off by a larger one. A member with unlike atoms of an element gives the sort that its note names. Unless the quantity names an element, that atom can be of another element from one member to the next, as the one that binds comes first. Outside metals each face has its own zero, its vacuum level, so a change of binding energy between faces includes that of their potentials, and spectra wouldn't show it as it stands. Members can differ in their site and coverage, and their own records have the known errors."], "members": [{"member": "H2O", "note": "1s of O in H2O, bonded to 2 H, and to Co of the surface", "r²SCAN": 533.26, "RPBE": 533.22, "PBEsol": 533.18}, {"member": "MeOH", "note": "1s of O in MeOH, bonded to H and C, and to Co of the surface", "r²SCAN": 533.13, "RPBE": 533.12, "PBEsol": 533.12}, {"member": "EtOH", "note": "1s of O in EtOH, bonded to H and C, and to Co of the surface", "r²SCAN": 533.07, "RPBE": 533.08, "PBEsol": 533.08}, {"member": "iPrOH", "note": "1s of O in iPrOH, bonded to H and C, and to Co of the surface; its own record has a doubt. With a hole in every cell the work function is under 2 eV, so the species probably draws too many electrons.", "r²SCAN": 532.55, "RPBE": 532.75, "PBEsol": 532.74}, {"member": "BuOH", "note": "1s of O in BuOH, bonded to H and C, and to Co of the surface; its sort is unchecked against measurements", "r²SCAN": 533.03, "RPBE": 533.04, "PBEsol": 533.03}], "agreement": {"margin": 0.1, "all methods": {"on_each_member's_sign": {"agree": 5, "disagree": 0}, "on_each_pair's_order": {"agree": 5, "disagree": 0, "too_close_to_tell": 5}}, "RPBE against r²SCAN": {"on_each_member's_sign": {"agree": 5, "disagree": 0}, "on_each_pair's_order": {"agree": 6, "disagree": 0, "too_close_to_tell": 4}, "mean_difference": 0.034, "mean_absolute_difference_as_percent_of_the_mean_size": 0.0, "mean_absolute_difference_in_changes_between_members_as_percent_of_their_mean_size": 32.9}, "PBEsol against r²SCAN": {"on_each_member's_sign": {"agree": 5, "disagree": 0}, "on_each_pair's_order": {"agree": 5, "disagree": 0, "too_close_to_tell": 5}, "mean_difference": 0.022, "mean_absolute_difference_as_percent_of_the_mean_size": 0.0, "mean_absolute_difference_in_changes_between_members_as_percent_of_their_mean_size": 36.8}}}, {"quantity": "shift of the named atom's line from the free molecule's, in eV", "methods_and_checks": ["Plane-wave PAW DFT in VASP 6.6.1, as the difference of total energies with and without a core hole, corrected on a surface for the hole's periodic images. Each functional takes the same structure, which r²SCAN+rVV10 in our DFT code relaxed, mostly from a learned potential's proposal. Each element's binding energies are tied to one measured line, so the functionals' agreement on their size shows little, and it's their changes between members that test them. The runs have a frozen core, and on our test molecules r²SCAN's 2p shifts of Al, Si, P and S were on average 6 to 7% larger than all-electron PySCF's, by up to 0.6 eV, and some metals' were off by as large a share or more. A small shift whose initial- and final-state parts nearly cancel can be off by a larger one. A member with unlike atoms of an element gives the sort that its note names. Unless the quantity names an element, that atom can be of another element from one member to the next, as the one that binds comes first. Outside metals each face has its own zero, its vacuum level, so a change of binding energy between faces includes that of their potentials, and spectra wouldn't show it as it stands. Members can differ in their site and coverage, and their own records have the known errors."], "members": [{"member": "H2O", "note": "1s of O in H2O, bonded to 2 H, and to Co of the surface; counted from free H2O's O bonded to 2 H", "r²SCAN": -1.62, "RPBE": -1.9, "PBEsol": -1.62}, {"member": "MeOH", "note": "1s of O in MeOH, bonded to H and C, and to Co of the surface; counted from free MeOH's O bonded to H and C", "r²SCAN": -0.96, "RPBE": -1.18, "PBEsol": -0.96}, {"member": "EtOH", "note": "1s of O in EtOH, bonded to H and C, and to Co of the surface; counted from free EtOH's O bonded to H and C", "r²SCAN": -0.68, "RPBE": -0.87, "PBEsol": -0.65}, {"member": "iPrOH", "note": "1s of O in iPrOH, bonded to H and C, and to Co of the surface; counted from free iPrOH's O bonded to H and C; its own record has a doubt. With a hole in every cell the work function is under 2 eV, so the species probably draws too many electrons.", "r²SCAN": -0.93, "RPBE": -0.92, "PBEsol": -0.72}, {"member": "BuOH", "note": "1s of O in BuOH, bonded to H and C, and to Co of the surface; counted from free BuOH's O bonded to H and C; its sort is unchecked against measurements", "r²SCAN": -0.6, "RPBE": -0.78, "PBEsol": -0.57}], "agreement": {"margin": 0.1, "all methods": {"on_each_member's_sign": {"agree": 5, "disagree": 0}, "on_each_pair's_order": {"agree": 7, "disagree": 0, "too_close_to_tell": 3}}, "RPBE against r²SCAN": {"on_each_member's_sign": {"agree": 5, "disagree": 0}, "on_each_pair's_order": {"agree": 7, "disagree": 0, "too_close_to_tell": 3}, "mean_difference": -0.172, "mean_absolute_difference_as_percent_of_the_mean_size": 18.4, "mean_absolute_difference_in_changes_between_members_as_percent_of_their_mean_size": 26.7}, "PBEsol against r²SCAN": {"on_each_member's_sign": {"agree": 5, "disagree": 0}, "on_each_pair's_order": {"agree": 7, "disagree": 0, "too_close_to_tell": 3}, "mean_difference": 0.054, "mean_absolute_difference_as_percent_of_the_mean_size": 5.6, "mean_absolute_difference_in_changes_between_members_as_percent_of_their_mean_size": 19.4}}}, {"quantity": "shift from the substrate's own line, of a surface atom that the species has changed, in eV", "methods_and_checks": ["Plane-wave PAW DFT in VASP 6.6.1, as the difference of total energies with and without a core hole, corrected on a surface for the hole's periodic images. Each functional takes the same structure, which r²SCAN+rVV10 in our DFT code relaxed, mostly from a learned potential's proposal. Each element's binding energies are tied to one measured line, so the functionals' agreement on their size shows little, and it's their changes between members that test them. The runs have a frozen core, and on our test molecules r²SCAN's 2p shifts of Al, Si, P and S were on average 6 to 7% larger than all-electron PySCF's, by up to 0.6 eV, and some metals' were off by as large a share or more. A small shift whose initial- and final-state parts nearly cancel can be off by a larger one. A member with unlike atoms of an element gives the sort that its note names. Unless the quantity names an element, that atom can be of another element from one member to the next, as the one that binds comes first. Outside metals each face has its own zero, its vacuum level, so a change of binding energy between faces includes that of their potentials, and spectra wouldn't show it as it stands. Members can differ in their site and coverage, and their own records have the known errors."], "members": [{"member": "H2O", "note": "2p3/2 of surface Co bonded to 9 Co, and to O of the species; its own record has a doubt", "r²SCAN": -0.11, "RPBE": -0.15, "PBEsol": -0.15}, {"member": "MeOH", "note": "2p3/2 of surface Co bonded to 9 Co, and to O of the species; its own record has a doubt", "r²SCAN": -0.1, "RPBE": -0.14, "PBEsol": -0.13}, {"member": "EtOH", "note": "2p3/2 of surface Co bonded to 9 Co, and to O of the species; its own record has a doubt", "r²SCAN": -0.1, "RPBE": -0.15, "PBEsol": -0.14}, {"member": "iPrOH", "note": "2p3/2 of surface Co bonded to 9 Co, and to O of the species; its own record has a doubt", "r²SCAN": -0.1, "RPBE": -0.15, "PBEsol": -0.14}, {"member": "BuOH", "note": "2p3/2 of surface Co bonded to 9 Co, and to O of the species; its own record has a doubt; its sort is unchecked against measurements", "r²SCAN": -0.11, "RPBE": -0.15, "PBEsol": -0.14}], "agreement": {"margin": 0.1, "all methods": {"on_each_member's_sign": {"agree": 2, "disagree": 0, "too_close_to_tell": 3}, "on_each_pair's_order": {"agree": 0, "disagree": 0, "too_close_to_tell": 10}}, "RPBE against r²SCAN": {"on_each_member's_sign": {"agree": 2, "disagree": 0, "too_close_to_tell": 3}, "on_each_pair's_order": {"agree": 0, "disagree": 0, "too_close_to_tell": 10}, "mean_difference": -0.044, "mean_absolute_difference_as_percent_of_the_mean_size": 42.3, "mean_absolute_difference_in_changes_between_members_as_percent_of_their_mean_size": null}, "PBEsol against r²SCAN": {"on_each_member's_sign": {"agree": 2, "disagree": 0, "too_close_to_tell": 3}, "on_each_pair's_order": {"agree": 0, "disagree": 0, "too_close_to_tell": 10}, "mean_difference": -0.036, "mean_absolute_difference_as_percent_of_the_mean_size": 34.6, "mean_absolute_difference_in_changes_between_members_as_percent_of_their_mean_size": null}}}, {"quantity": "C 1s binding energy from the Fermi level, in eV", "methods_and_checks": ["Plane-wave PAW DFT in VASP 6.6.1, as the difference of total energies with and without a core hole, corrected on a surface for the hole's periodic images. Each functional takes the same structure, which r²SCAN+rVV10 in our DFT code relaxed, mostly from a learned potential's proposal. Each element's binding energies are tied to one measured line, so the functionals' agreement on their size shows little, and it's their changes between members that test them. The runs have a frozen core, and on our test molecules r²SCAN's 2p shifts of Al, Si, P and S were on average 6 to 7% larger than all-electron PySCF's, by up to 0.6 eV, and some metals' were off by as large a share or more. A small shift whose initial- and final-state parts nearly cancel can be off by a larger one. A member with unlike atoms of an element gives the sort that its note names. Unless the quantity names an element, that atom can be of another element from one member to the next, as the one that binds comes first. Outside metals each face has its own zero, its vacuum level, so a change of binding energy between faces includes that of their potentials, and spectra wouldn't show it as it stands. Members can differ in their site and coverage, and their own records have the known errors."], "members": [{"member": "MeOH", "note": "1s of C in MeOH, bonded to 3 H and O", "r²SCAN": 286.34, "RPBE": 286.32, "PBEsol": 286.19}, {"member": "EtOH", "note": "1s of C in EtOH, bonded to 2 H, O and C", "r²SCAN": 286.59, "RPBE": 286.5, "PBEsol": 286.42}, {"member": "iPrOH", "note": "1s of C in iPrOH, bonded to H, O and 2 C", "r²SCAN": 286.37, "RPBE": 286.35, "PBEsol": 286.31}, {"member": "BuOH", "note": "1s of C in BuOH, bonded to 2 H, O and C; its sort is unchecked against measurements", "r²SCAN": 286.46, "RPBE": 286.43, "PBEsol": 286.35}], "agreement": {"margin": 0.1, "all methods": {"on_each_member's_sign": {"agree": 4, "disagree": 0}, "on_each_pair's_order": {"agree": 3, "disagree": 0, "too_close_to_tell": 3}}, "RPBE against r²SCAN": {"on_each_member's_sign": {"agree": 4, "disagree": 0}, "on_each_pair's_order": {"agree": 3, "disagree": 0, "too_close_to_tell": 3}, "mean_difference": -0.04, "mean_absolute_difference_as_percent_of_the_mean_size": 0.0, "mean_absolute_difference_in_changes_between_members_as_percent_of_their_mean_size": 26.2}, "PBEsol against r²SCAN": {"on_each_member's_sign": {"agree": 4, "disagree": 0}, "on_each_pair's_order": {"agree": 3, "disagree": 0, "too_close_to_tell": 3}, "mean_difference": -0.122, "mean_absolute_difference_as_percent_of_the_mean_size": 0.0, "mean_absolute_difference_in_changes_between_members_as_percent_of_their_mean_size": 44.0}}}]}